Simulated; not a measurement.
{"material": "amorphous SiO₂/largely crystalline HfO₂ with an oxide layer of 50% Ac and 50% P", "family": "dipole layers between amorphous silica and largely crystalline hafnia", "design": {"dopant": "P", "codopant": "Ac", "share": 50}, "added_cations_1e14_per_cm2": {"Ac": 3.63, "P": 3.63}, "method": "Learned potentials made this structure. NEP89 quenched the two films, and PET-MAD relaxed them, and then, with every mass set to 25 u, melted the middle of the stack at 5000 K, held it at 3200 K for 4.5 ps, cooled it to 1400 K in 9 ps and then to 100 K, and relaxed it. r²SCAN at 500 eV (PAW, Γ point, dipole correction) then relaxed it for up to 12 steps, towards 0.12 eV/Å. Atoms tagged 0 stayed where the potentials put them, and those tagged 2 moved as one body. The undoped stacks' and crystalline oxides' values were calculated beforehand in the DFT code, with the same PAW files. A threshold shift is the vacuum step of a blank, which is the same stack with a layer of HfO₂, less this stack's. In trials with P alone, no chain of bonds joined the silica to the hafnia in 3 of 16 cells. The shift of such a cell is that of two separate faces with the oxide between them, and not of a bonded gate stack.", "check_against_measurements": "This method missed its check: for six elements, differences between mean shifts were 0.32 V off, where 0.25 was allowed and predicting no change gives 0.44. That supports a large change's direction, and not its size. The other quantities are unchecked. No measured shift was compared for Ac. No measured shift was compared for P.", "limits": "There is no silicon channel, gate metal or fixed charge, and the layer was put at the interface by hand. The potentials have no explicit long-range electrostatics. PET-MAD's energies favour large dipoles more than r²SCAN's do, so it probably exaggerates differences between layers. The slab's free faces can set its gap. The melt's height is fixed by an assumed volume for each oxide, which the added thickness mostly repeats.", "note": "This is one small glass. Its step scatters from glass to glass by 0.6 to 1.2 V, depending on the layer, so only the mean of many is a prediction. A state's shares are as the DFT code divides it among the atoms, and another division would give other shares.", "zero_of_the_shifts": "The blank only adds HfO₂ to HfO₂, which should shift nothing, yet its vacuum step lies 0.26 ± 0.05 V from that of the stack with no layer, for an unknown cause. So the zero of these shifts is unsure by about that much, and those from the blank were mostly more negative than the measured ones.", "threshold_shift_of_all_cells_V": {"mean": -0.328, "standard_error": 0.091, "cells": 127, "mean_from_the_stack_with_no_layer": -0.067}, "r2SCAN": {"vacuum_step_hafnia_less_silica_eV": -2.305, "slab_gap_eV": 3.47, "highest_filled_state_shares": {"O": 0.94, "Si": 0.03, "Hf": 0.0, "Ac": 0.02, "P": 0.0}, "lowest_empty_state_shares": {"O": 0.39, "Si": 0.0, "Hf": 0.61, "Ac": 0.0, "P": 0.0}, "threshold_shift_V": 0.625, "largest_force_left_eV_per_angstrom": 0.406, "dopants": {"Ac": {"effective_coordination_number": 5.18, "oxygen_bond_angstrom": 2.482, "share_of_its_oxygens_on_Si": 0.36, "share_of_its_oxygens_on_Hf": 0.36}, "P": {"effective_coordination_number": 3.93, "oxygen_bond_angstrom": 1.538, "share_of_its_oxygens_on_Si": 0.38, "share_of_its_oxygens_on_Hf": 0.19}}, "Si_O_Si_bridges": 41, "oxygens_on_one_Si": 14, "O_O_bonds": 0}, "structure_from_the_learned_potentials": {"cell_angstrom": [10.5, 10.5, 30.0], "elements": "O O Si O O Si O Si Si O O O Si O O O O O O O O O O Si O O O O O Si Si O Si Si O O O O Si O O O O Si Si O Si Si Si O O Si Si O Si O O O Si O O O Si O Si O O Si O O O Si O O Hf O O O Hf O Hf O O O O O O Hf O O Hf O O O O O Hf O Hf O Hf O Hf O Hf Hf O Hf Hf Hf O Hf O O Hf O O Hf O Hf O Hf O O O O O O O O Hf Hf O Hf O O O O Hf O Hf O O O O O Ac Ac O O O O O O P P O O P O O O O Ac O P Ac O", "tags": "101110010000011110111100011001100101111000100010100000101101001000011010121221211211122112111121122211222212222121212122112212211112111222211212111111111111111111111111", "positions_angstrom": [[8.403, 9.11, 11.454], [4.267, 9.809, 8.705], [1.193, 0.846, 11.53], [9.363, 9.992, 16.262], [2.985, 9.228, 12.9], [1.011, 0.326, 6.658], [6.202, 9.382, 6.785], [8.27, 8.806, 16.413], [4.406, 6.244, 7.127], [1.91, 1.123, 5.556], [3.037, 5.492, 7.517], [6.726, 3.792, 5.097], [10.164, 8.204, 6.545], [1.163, 6.452, 9.832], [8.31, 8.41, 17.948], [8.327, 3.31, 11.457], [0.446, 9.867, 11.664], [7.624, 4.59, 7.515], [2.733, 8.766, 10.274], [5.613, 9.497, 19.221], [10.106, 1.769, 15.696], [2.224, 0.754, 10.248], [8.337, 10.475, 7.775], [10.288, 6.881, 9.087], [7.386, 8.302, 8.824], [1.852, 3.949, 9.249], [6.758, 7.034, 11.054], [5.408, 3.419, 7.379], [9.9, 5.67, 8.081], [3.714, 8.748, 11.573], [5.762, 0.495, 12.075], [10.489, 1.35, 7.363], [3.357, 1.663, 6.083], [1.456, 4.979, 10.415], [8.288, 2.269, 6.444], [1.242, 10.204, 15.152], [2.744, 5.05, 11.421], [0.178, 4.479, 11.24], [7.856, 7.948, 10.376], [9.252, 4.658, 5.593], [2.946, 2.609, 7.364], [0.332, 9.541, 5.932], [4.921, 1.715, 12.603], [2.288, 4.052, 7.692], [7.985, 3.82, 6.125], [8.599, 2.178, 9.079], [7.566, 2.434, 10.298], [4.647, 9.438, 7.164], [2.74, 10.058, 9.267], [0.233, 6.815, 5.91], [1.908, 10.267, 7.882], [6.268, 4.406, 8.368], [8.918, 1.454, 7.682], [4.84, 5.424, 5.761], [10.249, 0.286, 15.085], [10.433, 8.205, 8.159], [9.888, 3.412, 13.506], [6.496, 3.662, 9.814], [7.622, 9.087, 7.439], [9.193, 7.028, 10.231], [4.16, 0.255, 6.311], [5.475, 5.844, 8.335], [9.657, 9.361, 12.478], [4.175, 7.852, 6.917], [10.364, 5.351, 6.548], [8.543, 8.26, 6.386], [1.026, 4.237, 6.691], [9.935, 3.218, 11.937], [5.028, 9.714, 11.352], [4.233, 2.712, 5.167], [6.861, 1.139, 10.968], [5.255, 3.833, 5.782], [1.863, 1.441, 12.824], [6.697, 0.843, 24.843], [6.782, 2.448, 20.762], [6.7, 4.343, 24.852], [1.446, 0.841, 24.843], [5.507, 0.694, 21.262], [2.742, 9.584, 24.474], [0.313, 7.806, 21.2], [6.952, 6.287, 20.779], [9.467, 2.591, 23.084], [5.555, 7.857, 21.266], [7.901, 0.725, 20.273], [4.393, 1.475, 17.451], [9.139, 7.843, 24.895], [6.745, 6.09, 22.891], [4.541, 4.553, 19.43], [0.486, 2.686, 19.108], [6.742, 9.593, 22.886], [1.748, 6.065, 20.713], [2.8, 7.871, 21.042], [8.485, 5.937, 19.586], [2.866, 4.16, 20.599], [6.746, 2.6, 22.889], [5.068, 2.555, 19.747], [9.81, 4.441, 19.13], [1.494, 6.087, 22.891], [2.744, 2.587, 24.477], [6.698, 7.844, 24.844], [6.858, 9.644, 20.81], [0.325, 4.414, 21.164], [7.993, 9.59, 24.469], [4.214, 9.586, 23.084], [0.08, 0.841, 23.369], [7.994, 2.589, 24.473], [5.672, 6.297, 19.26], [7.994, 6.09, 24.476], [2.743, 6.085, 24.478], [0.079, 7.84, 23.37], [3.887, 7.837, 24.901], [4.356, 0.633, 19.307], [3.892, 4.335, 24.903], [5.098, 3.896, 17.603], [5.328, 7.837, 23.373], [2.757, 1.001, 20.454], [4.216, 6.088, 23.09], [9.617, 7.771, 19.477], [1.446, 7.837, 24.846], [0.083, 4.34, 23.374], [0.468, 6.222, 19.121], [1.531, 9.66, 20.639], [9.138, 0.838, 24.894], [9.465, 9.591, 23.078], [5.376, 8.003, 14.321], [3.886, 0.832, 24.896], [1.496, 2.597, 22.89], [8.34, 6.07, 13.554], [8.285, 3.283, 19.803], [5.574, 2.606, 15.531], [4.219, 7.869, 19.651], [5.333, 4.34, 23.377], [0.123, 9.528, 19.21], [1.495, 2.562, 20.796], [6.862, 9.399, 15.815], [4.219, 2.59, 23.09], [1.492, 9.588, 22.887], [9.142, 4.338, 24.897], [5.328, 0.838, 23.371], [8.114, 8.08, 20.819], [0.058, 3.794, 15.373], [1.449, 4.34, 24.851], [5.888, 4.466, 21.134], [9.466, 6.09, 23.087], [3.056, 9.46, 19.047], [9.674, 4.082, 17.2], [3.393, 1.936, 14.474], [2.708, 8.4, 14.937], [10.03, 7.934, 13.327], [0.386, 0.834, 21.292], [6.435, 10.217, 13.461], [4.086, 7.112, 11.778], [8.715, 7.578, 15.451], [1.909, 3.563, 15.391], [3.346, 5.947, 12.549], [5.553, 2.501, 17.034], [6.852, 1.973, 17.652], [3.196, 6.17, 19.166], [9.412, 6.833, 14.274], [9.43, 10.434, 13.693], [10.43, 1.86, 11.218], [4.557, 10.155, 15.186], [4.398, 5.076, 13.214], [9.185, 1.264, 18.232], [10.479, 5.953, 14.874], [5.79, 9.416, 14.651], [6.601, 5.18, 12.285], [2.325, 6.488, 13.493]]}, "structure_after_r2SCAN": {"cell_angstrom": [10.5, 10.5, 30.0], "elements": "O O Si O O Si O Si Si O O O Si O O O O O O O O O O Si O O O O O Si Si O Si Si O O O O Si O O O O Si Si O Si Si Si O O Si Si O Si O O O Si O O O Si O Si O O Si O O O Si O O Hf O O O Hf O Hf O O O O O O Hf O O Hf O O O O O Hf O Hf O Hf O Hf O Hf Hf O Hf Hf Hf O Hf O O Hf O O Hf O Hf O Hf O O O O O O O O Hf Hf O Hf O O O O Hf O Hf O O O O O Ac Ac O O O O O O P P O O P O O O O Ac O P Ac O", "tags": "101110010000011110111100011001100101111000100010100000101101001000011010121221211211122112111121122211222212222121212122112212211112111222211212111111111111111111111111", "positions_angstrom": [[8.317, 9.245, 11.311], [4.267, 9.809, 8.705], [1.254, 0.934, 11.495], [8.885, 10.904, 15.796], [2.786, 9.18, 12.773], [1.011, 0.326, 6.658], [6.202, 9.382, 6.785], [8.137, 9.549, 16.241], [4.406, 6.244, 7.127], [1.91, 1.123, 5.556], [3.037, 5.492, 7.517], [6.726, 3.792, 5.097], [10.164, 8.204, 6.545], [1.222, 6.495, 9.738], [8.375, 9.474, 17.832], [8.229, 3.16, 11.476], [0.385, 10.022, 11.449], [7.624, 4.59, 7.515], [2.636, 8.752, 10.176], [5.896, 10.398, 18.572], [10.382, 2.25, 15.223], [2.331, 0.802, 10.254], [8.337, 10.475, 7.775], [10.288, 6.881, 9.087], [7.386, 8.302, 8.824], [1.927, 3.945, 9.257], [6.85, 6.968, 11.151], [5.408, 3.419, 7.379], [9.9, 5.67, 8.081], [3.578, 8.685, 11.502], [5.666, 0.454, 11.897], [10.489, 1.35, 7.363], [3.357, 1.663, 6.083], [1.373, 5.007, 10.32], [8.288, 2.269, 6.444], [0.824, 10.233, 15.105], [2.427, 5.001, 11.56], [-0.119, 4.582, 10.767], [7.838, 7.939, 10.377], [9.252, 4.658, 5.593], [2.946, 2.609, 7.364], [0.332, 9.541, 5.932], [4.864, 1.738, 12.32], [2.288, 4.052, 7.692], [7.985, 3.82, 6.125], [8.599, 2.178, 9.079], [7.481, 2.385, 10.24], [4.647, 9.438, 7.164], [2.743, 10.081, 9.254], [0.233, 6.815, 5.91], [1.908, 10.267, 7.882], [6.268, 4.406, 8.368], [8.918, 1.454, 7.682], [4.84, 5.424, 5.761], [10.146, 0.722, 14.722], [10.433, 8.205, 8.159], [9.888, 3.961, 13.19], [6.463, 3.632, 9.788], [7.622, 9.087, 7.439], [9.239, 7.113, 10.25], [4.16, 0.255, 6.311], [5.475, 5.844, 8.335], [9.563, 9.634, 12.27], [4.175, 7.852, 6.917], [10.364, 5.351, 6.548], [8.543, 8.26, 6.386], [1.026, 4.237, 6.691], [9.866, 3.37, 11.707], [4.919, 9.625, 11.303], [4.233, 2.712, 5.167], [6.784, 1.033, 10.785], [5.255, 3.833, 5.782], [1.844, 1.423, 12.878], [7.049, 1.729, 24.176], [7.081, 3.31, 20.113], [7.052, 5.229, 24.186], [1.798, 1.727, 24.177], [5.846, 1.546, 20.586], [3.093, 10.47, 23.808], [0.679, 8.67, 20.573], [7.27, 7.161, 20.123], [9.819, 3.477, 22.417], [5.887, 8.737, 20.59], [8.242, 1.612, 19.732], [4.728, 2.388, 16.743], [9.49, 8.729, 24.229], [7.097, 6.976, 22.224], [4.878, 5.456, 18.73], [0.895, 3.607, 18.491], [7.094, 10.479, 22.219], [2.097, 6.939, 20.028], [3.151, 8.739, 20.369], [8.796, 6.823, 18.921], [3.221, 5.092, 19.939], [7.098, 3.486, 22.222], [5.348, 3.454, 19.094], [10.109, 5.272, 18.545], [1.846, 6.973, 22.224], [3.096, 3.473, 23.81], [7.05, 8.73, 24.178], [7.237, 10.475, 20.099], [0.679, 5.307, 20.527], [8.345, 10.476, 23.803], [4.566, 10.472, 22.417], [0.432, 1.727, 22.703], [8.346, 3.475, 23.807], [5.998, 7.187, 18.59], [8.346, 6.976, 23.809], [3.094, 6.971, 23.812], [0.431, 8.726, 22.703], [4.239, 8.723, 24.234], [4.692, 1.529, 18.62], [4.244, 5.221, 24.236], [5.467, 4.796, 16.908], [5.68, 8.723, 22.706], [3.12, 1.886, 19.803], [4.568, 6.974, 22.424], [9.94, 8.617, 18.955], [1.797, 8.723, 24.179], [0.435, 5.226, 22.707], [0.785, 7.082, 18.47], [1.892, 10.559, 19.977], [9.49, 1.724, 24.228], [9.817, 10.477, 22.411], [5.104, 8.212, 14.351], [4.238, 1.718, 24.23], [1.848, 3.483, 22.223], [8.231, 6.5, 13.938], [8.647, 4.18, 19.336], [6.04, 3.456, 14.878], [4.549, 8.768, 18.967], [5.685, 5.226, 22.711], [0.473, 10.344, 18.584], [1.894, 3.456, 20.142], [6.597, 9.643, 15.764], [4.57, 3.476, 22.423], [1.844, 10.474, 22.22], [9.494, 5.224, 24.23], [5.68, 1.724, 22.704], [8.48, 8.885, 20.379], [0.233, 4.322, 14.963], [1.801, 5.226, 24.185], [6.197, 5.355, 20.47], [9.818, 6.976, 22.42], [3.363, 10.362, 18.405], [9.782, 4.586, 16.733], [3.552, 2.38, 14.173], [2.451, 8.529, 14.883], [9.865, 8.307, 13.26], [0.748, 1.725, 20.619], [6.314, 10.286, 13.348], [3.939, 7.046, 11.631], [8.875, 8.259, 15.57], [2.065, 4.088, 15.092], [3.298, 5.912, 12.499], [5.94, 3.389, 16.388], [7.161, 2.851, 17.127], [3.511, 7.076, 18.431], [9.364, 7.354, 14.383], [9.352, 10.881, 13.313], [10.599, 2.06, 11.163], [4.372, 10.481, 15.014], [4.39, 4.974, 12.982], [9.569, 2.06, 17.683], [10.554, 6.563, 14.888], [5.554, 9.628, 14.557], [6.78, 5.155, 12.606], [2.427, 6.471, 13.568]]}, "run_times": ["melt and quench of 2 cells with the learned potential PET-MAD, 64 runs (168 atoms): 2,144 to 7,727 s each on 4 vCPUs (AMD EPYC, Intel Xeon).", "r²SCAN relaxation, 127 runs (168 atoms): 392 to 2,006 s each on 16 vCPUs (AMD EPYC, Intel Xeon).", "HSE06 single point, 4 runs (168 atoms): 931 to 1,715 s each on 16 vCPUs (AMD EPYC, Intel Xeon)."]}